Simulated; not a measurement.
{"material": "amorphous Al₁O₁.₂₉N₀.₁₄ on GaN", "family": "amorphous insulators on GaN and silicon carbide", "design": {"channel": "GaN", "host": "Al", "guest": null, "share": 0.4, "nitrogen": 0.1}, "what": "one cell of amorphous Al₁O₁.₂₉N₀.₁₄", "formula": "Al51N7O66", "method": "Quenched from the melt with the learned potential PET-MAD, which also gave the vibrations, and relaxed with its cell in r²SCAN (our DFT code). The gap with vibrations is from one snapshot, so its difference from the gap at rest is noisy. A gap is at Γ. It passes over one filled level for every 20 anions, and up to as many empty ones that are spread over fewer than ten atoms. Our DFT code is version 0.2.0, and VASP is version 6.6.1, in our patched build r10. PET-MAD gives forces in two ways, as the gradient of its energy and by a quicker direct prediction, which needn't agree with it. This cell was quenched with the gradient, and the glasses in the method's own check against measurements with the direct forces. The optical permittivity is from r²SCAN in VASP.", "check_against_measurements": {"summary": "Barriers for holes were compared with 18 photoemission values from three groups, mostly of simple oxides on GaN. A change of insulator within one group's values was 0.63 eV off, against 1.03 eV for predicting no change, but among the metal oxides alone it was hardly better than predicting no change. Barriers for electrons failed the same check (1.6 eV off, no better than no change), and oxynitrides, the interface's own dipole and the other properties are unchecked.", "properties": {"barrier for holes": {"bar": "missed, with an error in a change of 0.63 eV, where 0.5 was allowed and predicting no change gives 1.03", "least_change_taken_as_resolved": "0.65 eV"}}, "failed": {"barrier for electrons": "an error in a change of 1.63 eV, against a bar of 0.50 and 1.60 for predicting no change"}}, "known_limit": "Against 12 measured cases on GaN and SiC, ten of this method's conduction edges were within about 0.8 eV, as often high as low. MgO's was about 3 eV too low, and that of an oxide of Al and Ti 1.5 eV too high. So a change in the barrier for electrons between insulators was no better than predicting none.", "caveats": ["By our own rule, a cell is partly crystallised if its cations' strongest Bragg peak is over half a perfect crystal's. Glassy ones have 0.15 to 0.4 of it, and some lie between.", "The hybrid's gaps of these glasses can miss those of real films by about 2 eV either way. Silica's is 9.9 eV against a measured 8.9 (Afanas'ev and Stesmans, 2000), and MgO's barriers on GaN are 2.3 eV for holes and 0.1 for electrons, against a measured 1.2 and 2.8 (Supardan and colleagues, 2019)."], "quench_ps": 13.8, "partly_crystallised": false, "density_g_cm3": 3.052, "optical_permittivity_zz": 2.911, "gap_ev": {"r2scan": 4.206, "hse06": 5.172, "dielectric_dependent_pbe0": 6.797, "dielectric_dependent_pbe0_with_vibrations": 6.643}, "cations": {"Al": {"anions_around": 4.451, "median_bond_angstrom": 1.819}}, "largest_force_left_ev_angstrom": 0.032, "structure_from_learned_potential": {"lattice_angstrom": [[11.133, 0.0, 0.0], [0.0, 11.133, 0.0], [0.0, 0.0, 11.133]], "sites_fractional": [["O", 0.5864, 0.7884, 0.2529], ["O", 0.0382, 0.4108, 0.4851], ["Al", 0.0206, 0.203, 0.9979], ["O", 0.7072, 0.0161, 0.2916], ["Al", 0.9647, 0.4569, 0.1366], ["O", 0.4379, 0.6393, 0.0177], ["O", 0.1305, 0.4095, 0.7082], ["Al", 0.062, 0.5, 0.3534], ["Al", 0.2924, 0.5746, 0.0564], ["O", 0.6527, 0.838, 0.0113], ["O", 0.2458, 0.0214, 0.2607], ["O", 0.5161, 0.0811, 0.677], ["Al", 0.5258, 0.5454, 0.357], ["Al", 0.294, 0.7705, 0.6973], ["O", 0.4185, 0.853, 0.1031], ["Al", 0.9054, 0.0582, 0.8477], ["O", 0.317, 0.2689, 0.2505], ["Al", 0.7877, 0.7223, 0.0348], ["O", 0.5036, 0.3861, 0.3669], ["Al", 0.1903, 0.2623, 0.7481], ["O", 0.7486, 0.3959, 0.5047], ["O", 0.9096, 0.2102, 0.8723], ["O", 0.4855, 0.9937, 0.9019], ["Al", 0.9995, 0.7265, 0.2038], ["O", 0.3664, 0.7827, 0.842], ["O", 0.8996, 0.4399, 0.2815], ["Al", 0.8574, 0.8787, 0.5386], ["O", 0.4085, 0.1751, 0.4619], ["N", 0.6902, 0.5579, 0.3543], ["N", 0.8436, 0.7879, 0.1839], ["O", 0.5353, 0.3482, 0.6393], ["Al", 0.4326, 0.1234, 0.8173], ["Al", 0.6398, 0.985, 0.9566], ["O", 0.2328, 0.7347, 0.5272], ["O", 0.3078, 0.8046, 0.3196], ["O", 0.6237, 0.6541, 0.5785], ["Al", 0.424, 0.3822, 0.2048], ["Al", 0.3718, 0.8938, 0.9559], ["O", 0.6749, 0.6368, 0.1121], ["O", 0.2261, 0.6716, 0.1622], ["Al", 0.995, 0.4761, 0.6296], ["O", 0.3268, 0.4142, 0.0673], ["Al", 0.5629, 0.9349, 0.3111], ["Al", 0.3563, 0.1264, 0.3117], ["O", 0.1179, 0.1914, 0.3627], ["O", 0.2165, 0.5435, 0.3896], ["Al", 0.0759, 0.725, 0.5012], ["O", 0.0746, 0.6185, 0.6331], ["Al", 0.4536, 0.323, 0.501], ["O", 0.1072, 0.4238, 0.2155], ["Al", 0.7287, 0.5597, 0.5208], ["O", 0.7453, 0.4219, 0.822], ["Al", 0.8136, 0.1131, 0.3958], ["Al", 0.1743, 0.0266, 0.6653], ["O", 0.0864, 0.1743, 0.1433], ["O", 0.4212, 0.6337, 0.4352], ["O", 0.5606, 0.2327, 0.8598], ["N", 0.0068, 0.7948, 0.9116], ["O", 0.497, 0.5233, 0.8051], ["Al", 0.8284, 0.9071, 0.2874], ["Al", 0.533, 0.2163, 0.0128], ["O", 0.33, 0.3375, 0.7977], ["O", 0.4184, 0.8034, 0.6176], ["O", 0.7628, 0.6949, 0.8664], ["O", 0.3457, 0.4247, 0.5611], ["Al", 0.4051, 0.6313, 0.8649], ["Al", 0.432, 0.0416, 0.55], ["O", 0.6547, 0.8761, 0.6678], ["N", 0.7534, 0.994, 0.8335], ["O", 0.0152, 0.0132, 0.7408], ["Al", 0.0716, 0.9069, 0.0117], ["Al", 0.755, 0.8329, 0.7827], ["O", 0.905, 0.2101, 0.483], ["Al", 0.6298, 0.1575, 0.2164], ["Al", 0.0417, 0.6361, 0.9458], ["Al", 0.1691, 0.5493, 0.7604], ["N", 0.5027, 0.9204, 0.4578], ["O", 0.3824, 0.186, 0.9795], ["O", 0.282, 0.1094, 0.7593], ["O", 0.7227, 0.2039, 0.6784], ["Al", 0.7605, 0.3996, 0.3435], ["O", 0.9555, 0.5289, 0.8414], ["O", 0.229, 0.9248, 0.0156], ["Al", 0.2918, 0.3109, 0.9529], ["Al", 0.0845, 0.054, 0.2605], ["O", 0.5483, 0.2953, 0.148], ["Al", 0.7208, 0.6944, 0.2625], ["Al", 0.2998, 0.5758, 0.5239], ["O", 0.7843, 0.8132, 0.4119], ["O", 0.3063, 0.6022, 0.6941], ["O", 0.0821, 0.8749, 0.1786], ["Al", 0.6399, 0.3168, 0.7568], ["O", 0.9201, 0.3495, 0.6906], ["N", 0.204, 0.5845, 0.9142], ["O", 0.9313, 0.0288, 0.3131], ["O", 0.88, 0.8165, 0.6864], ["O", 0.023, 0.6599, 0.3568], ["O", 0.9889, 0.0396, 0.9863], ["O", 0.1308, 0.1846, 0.618], ["O", 0.4243, 0.5445, 0.2299], ["Al", 0.8216, 0.2854, 0.5913], ["Al", 0.5648, 0.7977, 0.566], ["Al", 0.5438, 0.7423, 0.0968], ["O", 0.0115, 0.8648, 0.5069], ["Al", 0.2653, 0.8694, 0.1765], ["O", 0.4951, 0.0744, 0.2553], ["O", 0.7794, 0.0238, 0.5346], ["O", 0.1472, 0.2581, 0.9105], ["O", 0.1728, 0.866, 0.7172], ["N", 0.9643, 0.6111, 0.0871], ["O", 0.281, 0.9843, 0.5421], ["O", 0.7324, 0.2381, 0.3134], ["Al", 0.0577, 0.2492, 0.4952], ["Al", 0.6808, 0.0428, 0.6751], ["O", 0.9469, 0.3534, 0.0218], ["Al", 0.3084, 0.6437, 0.2988], ["Al", 0.9015, 0.3665, 0.8578], ["Al", 0.0203, 0.8522, 0.7586], ["Al", 0.4164, 0.4363, 0.7074], ["Al", 0.16, 0.279, 0.2359], ["Al", 0.8075, 0.5684, 0.7833], ["Al", 0.3438, 0.8444, 0.4712], ["O", 0.6418, 0.1075, 0.0613], ["O", 0.8468, 0.5666, 0.6279]]}, "structure_after_r2scan": {"lattice_angstrom": [[11.08, 0.054, -0.231], [0.054, 11.018, -0.018], [-0.231, -0.018, 11.28]], "sites_fractional": [["O", 0.5867, 0.7846, 0.2557], ["O", 0.0303, 0.4121, 0.4814], ["Al", 0.0227, 0.2043, 0.9937], ["O", 0.7084, 0.0111, 0.2942], ["Al", 0.9589, 0.4593, 0.1325], ["O", 0.4311, 0.6422, 0.0278], ["O", 0.1334, 0.4114, 0.703], ["Al", 0.0582, 0.4996, 0.3521], ["Al", 0.2915, 0.5708, 0.0658], ["O", 0.6522, 0.8337, 0.0141], ["O", 0.2478, 0.028, 0.263], ["O", 0.5168, 0.0792, 0.6793], ["Al", 0.522, 0.5507, 0.3596], ["Al", 0.2984, 0.7748, 0.7], ["O", 0.421, 0.8598, 0.1073], ["Al", 0.905, 0.0582, 0.8445], ["O", 0.3167, 0.271, 0.2546], ["Al", 0.7894, 0.7111, 0.0415], ["O", 0.5013, 0.389, 0.3719], ["Al", 0.1909, 0.2617, 0.7447], ["O", 0.7496, 0.3896, 0.5022], ["O", 0.9063, 0.2111, 0.8696], ["O", 0.4881, 0.9933, 0.9019], ["Al", 0.0078, 0.726, 0.1974], ["O", 0.3638, 0.7861, 0.8474], ["O", 0.8926, 0.4426, 0.273], ["Al", 0.85, 0.8744, 0.5411], ["O", 0.4128, 0.1773, 0.4659], ["N", 0.6878, 0.5564, 0.3565], ["N", 0.8471, 0.7843, 0.1872], ["O", 0.5398, 0.3521, 0.6466], ["Al", 0.435, 0.1245, 0.8171], ["Al", 0.6435, 0.9816, 0.9582], ["O", 0.2293, 0.7364, 0.5199], ["O", 0.3021, 0.805, 0.3138], ["O", 0.6153, 0.6451, 0.5767], ["Al", 0.4239, 0.3801, 0.2087], ["Al", 0.3739, 0.8996, 0.9594], ["O", 0.6754, 0.6322, 0.1173], ["O", 0.2069, 0.6584, 0.1642], ["Al", 0.9931, 0.4759, 0.6254], ["O", 0.325, 0.4096, 0.0697], ["Al", 0.5642, 0.9316, 0.3157], ["Al", 0.361, 0.1298, 0.3166], ["O", 0.1149, 0.1962, 0.3589], ["O", 0.2141, 0.5381, 0.3914], ["Al", 0.0717, 0.7268, 0.4988], ["O", 0.071, 0.6205, 0.627], ["Al", 0.4573, 0.3276, 0.5059], ["O", 0.1014, 0.4259, 0.2156], ["Al", 0.724, 0.5533, 0.5214], ["O", 0.751, 0.4245, 0.82], ["Al", 0.8149, 0.1091, 0.3966], ["Al", 0.1747, 0.0277, 0.6586], ["O", 0.0859, 0.1755, 0.141], ["O", 0.4154, 0.6385, 0.4351], ["O", 0.568, 0.2328, 0.8633], ["N", 0.0222, 0.7958, 0.9052], ["O", 0.4884, 0.5283, 0.8177], ["Al", 0.8333, 0.9026, 0.2902], ["Al", 0.5384, 0.2188, 0.0134], ["O", 0.3329, 0.3346, 0.7974], ["O", 0.4177, 0.8082, 0.6196], ["O", 0.7678, 0.6941, 0.8684], ["O", 0.3494, 0.4289, 0.5654], ["Al", 0.3885, 0.6298, 0.8768], ["Al", 0.4308, 0.0396, 0.5512], ["O", 0.6602, 0.8712, 0.6623], ["N", 0.7526, 0.9911, 0.835], ["O", 0.0133, 0.0162, 0.7391], ["Al", 0.0769, 0.9097, 0.0086], ["Al", 0.7597, 0.8306, 0.7836], ["O", 0.9067, 0.2035, 0.487], ["Al", 0.6308, 0.153, 0.2177], ["Al", 0.0458, 0.6365, 0.9444], ["Al", 0.1664, 0.5532, 0.758], ["N", 0.4992, 0.9176, 0.4572], ["O", 0.388, 0.1866, 0.9753], ["O", 0.2831, 0.1072, 0.7574], ["O", 0.7255, 0.2004, 0.6797], ["Al", 0.7598, 0.3988, 0.3421], ["O", 0.9643, 0.5309, 0.8352], ["O", 0.233, 0.9363, 0.0179], ["Al", 0.2928, 0.3112, 0.9501], ["Al", 0.083, 0.0564, 0.2577], ["O", 0.5484, 0.2944, 0.1511], ["Al", 0.7251, 0.6924, 0.2677], ["Al", 0.2979, 0.5784, 0.5251], ["O", 0.7828, 0.8075, 0.4102], ["O", 0.3009, 0.608, 0.694], ["O", 0.0864, 0.88, 0.1732], ["Al", 0.6473, 0.3133, 0.7613], ["O", 0.9231, 0.3486, 0.6893], ["N", 0.2108, 0.5822, 0.9134], ["O", 0.9338, 0.0279, 0.3129], ["O", 0.8815, 0.8137, 0.688], ["O", 0.0229, 0.6616, 0.3527], ["O", 0.99, 0.0409, 0.9828], ["O", 0.1316, 0.1853, 0.6132], ["O", 0.4142, 0.544, 0.2326], ["Al", 0.8231, 0.2787, 0.5923], ["Al", 0.5605, 0.7931, 0.5663], ["Al", 0.5455, 0.7421, 0.1002], ["O", 0.0033, 0.8662, 0.5082], ["Al", 0.271, 0.8859, 0.1772], ["O", 0.4967, 0.0749, 0.2598], ["O", 0.7746, 0.0221, 0.5335], ["O", 0.147, 0.2582, 0.9045], ["O", 0.1737, 0.8684, 0.708], ["N", 0.9576, 0.6143, 0.0766], ["O", 0.2783, 0.9868, 0.5363], ["O", 0.7345, 0.2356, 0.3134], ["Al", 0.0568, 0.25, 0.4901], ["Al", 0.6803, 0.0398, 0.6751], ["O", 0.9521, 0.357, 0.0156], ["Al", 0.2968, 0.642, 0.3002], ["Al", 0.9083, 0.368, 0.8531], ["Al", 0.025, 0.8543, 0.7553], ["Al", 0.4186, 0.4377, 0.7137], ["Al", 0.1592, 0.2813, 0.2348], ["Al", 0.8116, 0.5705, 0.7806], ["Al", 0.3398, 0.8429, 0.4672], ["O", 0.6448, 0.1051, 0.0648], ["O", 0.8445, 0.566, 0.6273]]}, "run_times": ["r²SCAN and HSE06 on the channel's crystal in our DFT code (4 atoms): 11 s on 16 vCPUs (Intel Xeon).", "melt and quench of the insulator on the channel with PET-MAD, 10 runs (310 atoms): 730 to 1,900 s each on 16 vCPUs (AMD EPYC, Intel Xeon).", "r²SCAN relaxation of the stack in our DFT code, 10 runs (400 atoms): 279 to 540 s each on 16 vCPUs (AMD EPYC, Intel Xeon).", "melt, quench and vibrations of the glass with PET-MAD, on its energy's gradient, 6 runs (124 atoms): 2,167 to 2,810 s each on 4 vCPUs (Intel Xeon).", "r²SCAN relaxation of the glass in our DFT code, 6 runs (124 atoms): 77 to 310 s each on 16 vCPUs (AMD EPYC).", "levels of the glass in our DFT code, once with HSE06 and twice with dielectric-dependent PBE0, 6 runs (124 atoms): 127 to 286 s each on 16 vCPUs (AMD EPYC, Intel Xeon)."]}